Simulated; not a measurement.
{"formula": "Ti2NiAl", "space_group": "I4/mmm", "property": "relaxed structure and formation energy", "method": {"name": "r²SCAN", "program": "dft", "known_error": "On alloys and other crystals with few anions or none in our tests, it missed measured formation enthalpies by 0.05 eV per atom and volumes by 1.5% on average. Its competing phases and elements may have used one too. Put on one zero, their energies agreed within 0.13 meV per atom in nine of ten, but about one magnetic run in fifty ended in another state."}, "notes": ["A learned potential took the relaxation's first steps, and DFT finished it. No distortion of lower symmetry was looked for, except any that an order of spins or orbitals brings, so the crystal may be unstable against one.", "The hull is built from a list of measured and predicted phases of these elements, in the same method. Most of those were relaxed by a learned potential and then loosely by DFT, which in a few left the potential's cell as it was.", "In our tests the cohesive energies of 22 transition metals missed by 0.4 eV per atom on average, and a compound carries its elements' errors in proportion.", "The states at the Fermi level are averaged over about 0.1 eV.", "A label such as Ti1 counts that element's sites, in the structure's order.", "The formation energy is relative to ω-Ti (lower in r²SCAN than its usual form), ferromagnetic fcc Ni and fcc Al.", "r²SCAN can give a metal moments that are too large, or that the real one lacks, and can choose the wrong order."], "values": {"formation_energy_eV_per_atom": -0.442, "energy_above_hull_meV_per_atom": 24, "cohesive_energy_eV_per_atom": 4.85, "band_gap_eV": 0.0, "states_at_fermi_level_per_eV_per_atom": 0.73, "unenhanced_sommerfeld_coefficient_mJ_per_K2_per_mol_of_atoms": 1.73, "density_g_per_cm3": 5.17, "volume_Å3_per_atom": 14.57, "magnetic_order": "antiferromagnetic", "kind_of_order_is_decided_in_this_method": true, "net_moment_μB_per_formula_unit": 0.0, "dimensions_of_bonding": 3, "is_polar": false, "nearest_neighbours_Å": {"Ni–Al": 2.51, "Ti–Ni": 2.56, "Ti–Ti": 2.8}, "neighbours": {"Ti1": "8 Ti (4 at 2.80 and 4 at 2.95 Å) and 4 Al at 2.85 Å", "Ti2": "4 Ni at 2.56 Å, 4 Ti at 2.80 Å and 5 Al (1 at 2.89 and 4 at 2.95 Å)", "Ni": "4 Al at 2.51 Å, 4 Ti at 2.56 Å and 4 Ni at 2.95 Å", "Al": "4 Ni at 2.51 Å and 9 Ti (4 at 2.85, 1 at 2.89 and 4 at 2.95 Å)"}, "shortest_distances_of_other_pairs_Å": {"Al–Al": 3.9}, "lowest_mixture_of_other_formulas": [{"formula": "Ti3Al", "space_group": "P6_3/mmc", "share_of_atoms": 0.5, "formation_energy_eV_per_atom": -0.296, "structure_is_from": "the Materials Project"}, {"formula": "Ni2TiAl", "space_group": "Fm-3m", "share_of_atoms": 0.5, "formation_energy_eV_per_atom": -0.636, "structure_is_from": "the Materials Project"}], "energy_above_that_mixture_meV_per_atom": 24}, "structure": {"cell": {"a": 4.165, "c": 13.441}, "sites": [["Ti", "4c", 0, 0.5, 0], ["Ti", "4e", 0, 0, 0.1396], ["Ni", "4d", 0, 0.5, 0.25], ["Al", "4e", 0, 0, 0.3548]], "relaxed_in": "r²SCAN", "before_relaxation": {"source": "a calculated one from the Alexandria database", "space_group": "I4/mmm", "cell": {"a": 4.163, "c": 13.592}, "sites": [["Ti", "4c", 0, 0.5, 0], ["Ti", "4e", 0, 0, 0.1396], ["Ni", "4d", 0, 0.5, 0.25], ["Al", "4e", 0, 0, 0.3557]]}}, "notes_on_the_results": {"notes": ["Learned potentials relaxed some other structures of this formula and put them higher, and DFT didn't calculate them. The nearest are in space groups F-43m and Fm-3m, and are estimated to lie about 105 and 145 meV per atom higher.", "The relaxed crystal is itself among the listed phases, one from Alexandria."]}, "run_times": {"relaxation_and_ground_state": ["The learned potential PET-OMat, first guess at the structure, which DFT may not use (8 atoms): 8 s on 4 vCPUs (Intel Xeon).", "r²SCAN single point, 9 runs: from 7 s (8 atoms, 72 k-points, spin-polarised) to 31 s (8 atoms, 800 k-points, spin-polarised) on 4 vCPUs, summing to 2.8 min.", "r²SCAN single point, 5 runs (spin-polarised): from 15 s to 22 s (both of those: 16 atoms, 200 k-points, light settings) on 16 vCPUs (AMD EPYC), summing to 85 s.", "r²SCAN relaxation, 2 runs (8 atoms, 400 k-points, spin-polarised): 16 s (4 steps) and 19 s (6 steps) on 16 vCPUs (AMD EPYC).", "r²SCAN single point, 3 runs (spin-polarised, light settings): from 56 s to 1.8 min (both of those: 8 atoms, 400 k-points) on 4 vCPUs, summing to 3.9 min.", "r²SCAN single point with band energies (8 atoms, 800 k-points, bands at 296 k-points, spin-polarised): 19 s on 16 vCPUs (AMD EPYC).", "Together these used 64 vCPU-minutes."]}}